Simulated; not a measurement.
{"formula": "Y3NiIr2In3", "space_group": "P-62m", "property": "dilute substitutional solute", "of": {"solute": "Cu"}, "method": {"name": "r²SCAN supercell, relaxed in a fixed cell and corrected for its strain", "program": "dft", "known_error": "In pure non-magnetic metals, plain r²SCAN missed 22 measured heats of solution by 0.13 eV on average and up to 0.5, 32 changes of volume by 0.6 Å³ and up to 3.8, with transition metals' the worst, and 18 bindings with a vacancy by 0.07 eV and up to 0.2, and all three heats at saturation were 0.3 to 0.7 eV too high; no compound was checked."}, "notes": ["One atom of Cu took the place of one of Ir or Ni or In or Y in a supercell of 54 atoms that repeats every 10.7 Å, and the atoms were relaxed in the fixed cell. Each of four unlike sites was calculated.", "The values leave out spin–orbit coupling."], "values": {"replaces": "Ir", "heat_of_solution_from_its_element_eV": -0.28, "chemical_potential_of_the_replaced_atom_for_that_heat_from_its_element_eV": -1.14, "heat_of_solution_at_saturation_eV": -0.17, "change_of_volume_Å3_per_solute_atom": 0.8}, "structure": {"cell": {"a": 7.486, "c": 3.829}, "sites": [["Y", "3f", 0.4121, 0, 0], ["Ni", "1a", 0, 0, 0], ["Ir", "2d", "1/3", "2/3", 0.5], ["In", "3g", 0.7529, 0, 0.5]], "relaxed_in": "r²SCAN", "starting_structure": "a calculated one from the Open Quantum Materials Database"}, "ground_state": {"method": "r²SCAN", "program": "dft", "energy_above_hull_meV_per_atom": 0, "magnetic_order": "none"}, "notes_on_the_results": {"notes": ["Its heat of solution on Ir is −0.28 eV, counted from fcc Cu (space group Fm-3m), so dissolving it gives off heat. That is for the growth of the host that favours the solute most, with a chemical potential, counted from the element at 0 K, of −1.14 eV for Ir, in equilibrium with solid Y₃Ni₂In₄ (structure by analogy), solid YNi₂In (structure by analogy) and solid Y₁₁Ir₄In₉ from Alexandria. The heat would be −0.16 eV on Ni, 0.43 eV on In and 1.91 eV on Y, in the growth that favours each. So those differences needn't be site preferences. The Cu prefers the site of Ir to that of Ni by 0.29 eV where the host is grown poorest in Ir, the site of Ni to that of Ir by 0.03 eV where it is poorest in Ni, the site of Ir to that of Ni by 0.17 eV where it is poorest in In, and the site of Ni to that of Ir by 0.04 eV where it is poorest in Y. At saturation the heat on Ir is −0.17 eV, with chemical potentials, counted from the elements at 0 K, of −0.11 eV for Cu and −1.14 eV for Ir, in equilibrium with solid Y₃Ni₂In₄ (structure by analogy), solid YNi₂In (structure by analogy), solid YCu₄In from the Materials Project and solid Y₁₁Ir₄In₉ from Alexandria. That heat depends on how stable solid Y₃Ni₂In₄, solid YNi₂In and solid Y₁₁Ir₄In₉ really are, for which only a predicted structure was used. With little or no cost even then, it may dissolve far beyond the dilute limit, or form a compound that isn't listed.", "With the Cu on Ir, relaxing moves the nearest atoms: 3 In by 0.04 Å inwards; 6 Y by 0.06 Å outwards. The Cu stays on the site, and as nearest neighbours has 3 In at 2.83 Å and 6 Y at 3.02 Å. By the cell's stress and the host's bulk modulus, each atom of Cu would swell the crystal by 0.8 Å³, or 4% of a mean atom's volume. The Cu has next to no moment.", "On Ni the Cu would change the volume by +2.5 Å³, and has 6 In at 2.69 Å and 3 Y at 3.11 Å. On In it would change the volume by −8.2 Å³, and has 2 Ni at 2.59 Å, 2 Ir at 2.84 Å, 2 Y at 3.14 Å and 2 In at 3.14 Å. On Y it would change the volume by −12.1 Å³, and has 4 Ir at 2.87 to 2.94 Å, 1 Ni at 2.94 Å and 6 In at 3.04 to 3.18 Å.", "No site between the atoms was calculated. Each cell was relaxed again after the Cu had been pushed 0.3 Å off its place, so that no symmetry could hold it. That gained no more than 0.02 eV. A lower form may still have been missed. Zero-point motion and the entropy of vibrations are left out."]}, "run_times": {"this_property": ["Choice of a supercell: 2 s on 16 vCPUs (AMD EPYC).", "r²SCAN single point, 11 runs: from 35 s (9 atoms, 1,050 k-points) to 9.6 min (54 atoms, 175 k-points) on 16 vCPUs, summing to 32 min.", "r²SCAN relaxation in a fixed cell, 12 runs (54 atoms, 3×3×3 k-mesh): from 57 s (3 steps) to 3.4 min (5 steps) on 16 vCPUs (Intel Xeon), summing to 23 min.", "Together these used 15 vCPU-hours.", "Its runs, timed or not, include those on the perfect crystal, but not any shared ones behind its elements' energies and its competing phases."]}}